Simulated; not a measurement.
{"formula": "Cr", "space_group": "Im-3m", "property": "sound speeds, the Debye temperature, and rough estimates of the thermal conductivity", "method": {"name": "Christoffel's equation for sound, starting from the crystal as relaxed in AM05", "program": "VASP 6.6.1", "run_in": "AM05", "by_quantity": ["Debye temperature, longitudinal speed of sound, transverse speed of sound: AM05, from the elastic constants"], "in_general": "The elastic constants, from strained cells in the ground state's own method, give the speeds and the Debye temperature. Cahill's model gives the conductivity of a glass, and Slack's formula a rough one for the crystal, with no scattering calculated and the anharmonicity guessed from Poisson's ratio. In our test on 51 measured crystals, with r²SCAN's elastic constants, Slack's was typically off by a factor of 2.6, either way. The ground state's own program gives the stresses. Our own scripts fit the elastic constants to them, and apply the published formulas."}, "values": {"longitudinal_sound_speed_of_a_polycrystal_in_km/s": 7.74, "shear_sound_speed_of_a_polycrystal_in_km/s": 4.2, "Debye_mean_of_the_sound_speeds_in_km/s": 4.65, "highest_sound_speed_in_any_direction_in_km/s": 8.34, "lowest_sound_speed_in_any_direction_in_km/s": 3.73, "acoustic_impedance_of_a_polycrystal_in_MRayl": 60.1, "Debye_temperature_from_the_elastic_constants_in_K": 620, "least_lattice_thermal_conductivity_at_300_K_by_Cahill's_model_in_W/(m_K)": 1.38, "lattice_thermal_conductivity_at_300_K_by_Slack's_formula_in_W/(m_K)": null}, "structure": {"cell": {"a": 2.811}, "sites": [["Cr", "2a", 0, 0, 0]], "relaxed_in": "AM05", "starting_structure": "a measured one from the Crystallography Open Database"}, "notes_on_the_results": {"notes": ["Sound, from the elastic constants by VASP's AM05: in a polycrystal 7.74 km/s lengthwise and 4.20 in shear, from a bulk modulus of 283 GPa, a shear modulus of 137 GPa and a density of 7.77 g/cm³. Its acoustic impedance is 60.1 MRayl.", "The three waves' speeds in km/s are 8.34, 3.73 and 3.73 along a. Over all directions they range from 3.73 to 8.34.", "Debye temperature: 620 K, from a mean speed of 4.65 km/s, which is over the single crystal's directions and weights the slowest waves most.", "Cahill's model gives 1.38 W/(m K) at 300 K for the conductivity that its lattice would have as a glass, which is roughly the least that it could have.", "In AM05 it is a metal, whose electrons carry and scatter heat, so Slack's estimate is left out."]}, "run_times": {"this_calculation": ["The learned potential PET-OMat, finite-difference Hessian to precondition DFT's relaxation, 2 runs (1 atom): 1 s each on 4 vCPUs (AMD EPYC).", "VASP, AM05 relaxation in a fixed cell for the elastic constants, 2 runs (1 atom, 33×33×33 k-mesh, 1 step): 83 to 93 s each on 16 vCPUs (AMD EPYC).", "Together these used 47 vCPU-minutes."]}}